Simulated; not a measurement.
{"series": "XPS shifts: pairs of H in oxygen vacancies in amorphous In–Zn oxide (In:Zn = 5:1)", "what_changes": "the site", "about": "These values are gathered from the members' own records, and the series may have further members that aren't given here. A pair of members is compared in the methods that have both. The methods disagree on it if two put it in opposite orders, each by more than any stated margin, and it's otherwise too close to tell if one is within that margin. Signs are counted likewise. A percentage is null where the mean size is within the margin. Agreement between methods doesn't show that they're right.", "quantities": [{"quantity": "the change from the perfect film in the mean initial-state shift of the O within 4 Å of the defect at charge 0, in eV", "methods_and_checks": ["Plane-wave PAW DFT in VASP 6.6.1, with the potentials In_d, Ga_d_GW, Zn, O and H, at 450 eV, in a periodic amorphous cell of about 72 metal atoms, made self-consistent at the one k-point (¼, ¼, ¼). Each run begins with a rough one in PBEsol, which in a charged cell gives a BRMIX warning, as it starts from neutral atoms. Every run is a single point at a structure that r²SCAN relaxed in our DFT code, in a cell that a learned potential had quenched. A defect's structure is a minimum from a search about one site. It needn't be the lowest there, nor its charge the stable one. The cell has one defect for about 100 O, and a uniform background cancels any charge. Its O are matched to the perfect film's by the least movement, which also names any vacant site, and a distance from the defect is from the nearest of that site and its H. r²SCAN and LAK are meta-GGAs, and HSE06 is a screened hybrid. A shift is a core electron's binding energy, as XPS sees it, less its element's mean in the perfect cell. An initial-state shift has no hole, and is that of the depth of r²SCAN's 1s level, for the metals too. A shift with the hole comes from the cost in total energy of taking an electron from one atom's O 1s, In 3d, Ga 2p or Zn 2p shell and out of the cell, while the valence electrons relax, without spin, and the atoms and the other core electrons are held. That cost less the 1s level's depth is set against its mean over eight O, or two atoms of that metal, drawn at random from the perfect cell, and the difference is added to the initial-state shift. A defect's cell is aligned with the perfect one on the levels of the half of the atoms that lie furthest from the defect. The atoms described are any hydroxyl's O, the nearest metal to any H on metal and, where electrons are trapped, the nearby metal or pair of metals whose spheres gain most s electrons in r²SCAN. Beside an H, those must also match the metals that hold the electrons in our DFT code. If that leaves no O or no metal, the most changed one is added, which is that within 4 Å whose 1s level the defect moves most, up or down. In, Ga and Zn count as bonded to O within 2.65, 2.35 and 2.5 Å, and to H within 2.45, 2.2 and 2.25, and H to O within 1.3. An initial-state shift can have the wrong sign beside a defect: in our first 450 or so defects, r²SCAN's hole added 0.4 to 1.0 eV at a hydroxyl, and took 0.3 to 1.0 eV from a metal with trapped electrons, 0.2 ± 0.1 from a hydride's metal and 0.1 ± 0.2 from an O beside a vacancy. Beside a charged defect that was alone, with no free carriers, the shifts would be roughly 0.2 eV higher for each positive charge and lower for each negative one, which can be 100% of them, and that isn't added. The few drawn atoms leave the zero of the shifts with a hole unsure by about 0.04 eV, or 8% of a shift of 0.5 eV. In five defects' cells, a cutoff of 600 eV or four k-points moved r²SCAN's shifts by at most 0.01 eV, or 2% of their mean size. Between gases, such shifts were within about 5% of those of PySCF with all electrons, though each metal had only two or three gases. No larger cell was tried, and no second code has repeated a film. Against hydroxyls' measured O 1s shifts in eight crystalline hydroxides and oxyhydroxides, r²SCAN's were 14% (0.16 eV) off on average, mostly too small, which passes our bar of 25%. LAK's and HSE06's were 12% off. In amorphous InGaZnO₄, ZnGa₂O₄ and ZnAl₂O₄, seven separations of O 1s from a metal's line, less the same in that metal's own oxide, were 92% (0.23 eV) off in r²SCAN, which misses that bar, though the sources themselves scatter by 0.1 to 0.3 eV. The shifts of metal–metal bonds in GaSe and InSe had the right sign and were 33% too small, but are too few for a test. No shift at a vacancy or a hydride was checked."], "members": [{"member": "cell 1, site 151", "r²SCAN": 0.08}, {"member": "cell 2, site 81", "r²SCAN": -0.01}, {"member": "cell 3, site 164", "note": "Its form relaxes to another structure in HSE06.", "r²SCAN": 0.04}, {"member": "cell 4, site 76", "r²SCAN": -0.07}, {"member": "cell 5, site 113", "r²SCAN": 0.02}, {"member": "cell 6, site 100", "note": "Its form leaves a lasting rearrangement of the film.", "r²SCAN": -0.01}, {"member": "cell 7, site 101", "r²SCAN": 0.06}, {"member": "cell 7, site 101, from a later search", "note": "Its form leaves a lasting rearrangement of the film.", "r²SCAN": 0.03}]}, {"quantity": "the change from the perfect film in the number of the cell's O with an initial-state shift of over +0.8 eV at charge 0", "methods_and_checks": ["Plane-wave PAW DFT in VASP 6.6.1, with the potentials In_d, Ga_d_GW, Zn, O and H, at 450 eV, in a periodic amorphous cell of about 72 metal atoms, made self-consistent at the one k-point (¼, ¼, ¼). Each run begins with a rough one in PBEsol, which in a charged cell gives a BRMIX warning, as it starts from neutral atoms. Every run is a single point at a structure that r²SCAN relaxed in our DFT code, in a cell that a learned potential had quenched. A defect's structure is a minimum from a search about one site. It needn't be the lowest there, nor its charge the stable one. The cell has one defect for about 100 O, and a uniform background cancels any charge. Its O are matched to the perfect film's by the least movement, which also names any vacant site, and a distance from the defect is from the nearest of that site and its H. r²SCAN and LAK are meta-GGAs, and HSE06 is a screened hybrid. A shift is a core electron's binding energy, as XPS sees it, less its element's mean in the perfect cell. An initial-state shift has no hole, and is that of the depth of r²SCAN's 1s level, for the metals too. A shift with the hole comes from the cost in total energy of taking an electron from one atom's O 1s, In 3d, Ga 2p or Zn 2p shell and out of the cell, while the valence electrons relax, without spin, and the atoms and the other core electrons are held. That cost less the 1s level's depth is set against its mean over eight O, or two atoms of that metal, drawn at random from the perfect cell, and the difference is added to the initial-state shift. A defect's cell is aligned with the perfect one on the levels of the half of the atoms that lie furthest from the defect. The atoms described are any hydroxyl's O, the nearest metal to any H on metal and, where electrons are trapped, the nearby metal or pair of metals whose spheres gain most s electrons in r²SCAN. Beside an H, those must also match the metals that hold the electrons in our DFT code. If that leaves no O or no metal, the most changed one is added, which is that within 4 Å whose 1s level the defect moves most, up or down. In, Ga and Zn count as bonded to O within 2.65, 2.35 and 2.5 Å, and to H within 2.45, 2.2 and 2.25, and H to O within 1.3. An initial-state shift can have the wrong sign beside a defect: in our first 450 or so defects, r²SCAN's hole added 0.4 to 1.0 eV at a hydroxyl, and took 0.3 to 1.0 eV from a metal with trapped electrons, 0.2 ± 0.1 from a hydride's metal and 0.1 ± 0.2 from an O beside a vacancy. Beside a charged defect that was alone, with no free carriers, the shifts would be roughly 0.2 eV higher for each positive charge and lower for each negative one, which can be 100% of them, and that isn't added. The few drawn atoms leave the zero of the shifts with a hole unsure by about 0.04 eV, or 8% of a shift of 0.5 eV. In five defects' cells, a cutoff of 600 eV or four k-points moved r²SCAN's shifts by at most 0.01 eV, or 2% of their mean size. Between gases, such shifts were within about 5% of those of PySCF with all electrons, though each metal had only two or three gases. No larger cell was tried, and no second code has repeated a film. Against hydroxyls' measured O 1s shifts in eight crystalline hydroxides and oxyhydroxides, r²SCAN's were 14% (0.16 eV) off on average, mostly too small, which passes our bar of 25%. LAK's and HSE06's were 12% off. In amorphous InGaZnO₄, ZnGa₂O₄ and ZnAl₂O₄, seven separations of O 1s from a metal's line, less the same in that metal's own oxide, were 92% (0.23 eV) off in r²SCAN, which misses that bar, though the sources themselves scatter by 0.1 to 0.3 eV. The shifts of metal–metal bonds in GaSe and InSe had the right sign and were 33% too small, but are too few for a test. No shift at a vacancy or a hydride was checked."], "members": [{"member": "cell 1, site 151", "r²SCAN": 1.0}, {"member": "cell 2, site 81", "r²SCAN": 0.0}, {"member": "cell 3, site 164", "note": "Its form relaxes to another structure in HSE06.", "r²SCAN": 0.0}, {"member": "cell 4, site 76", "r²SCAN": 1.0}, {"member": "cell 5, site 113", "r²SCAN": 0.0}, {"member": "cell 6, site 100", "note": "Its form leaves a lasting rearrangement of the film.", "r²SCAN": 0.0}, {"member": "cell 7, site 101", "r²SCAN": 1.0}, {"member": "cell 7, site 101, from a later search", "note": "Its form leaves a lasting rearrangement of the film.", "r²SCAN": 0.0}]}, {"quantity": "the change from the perfect film in the mean initial-state shift of the O other than a hydroxyl's within 4 Å of the defect at charge +2, in eV", "methods_and_checks": ["Plane-wave PAW DFT in VASP 6.6.1, with the potentials In_d, Ga_d_GW, Zn, O and H, at 450 eV, in a periodic amorphous cell of about 72 metal atoms, made self-consistent at the one k-point (¼, ¼, ¼). Each run begins with a rough one in PBEsol, which in a charged cell gives a BRMIX warning, as it starts from neutral atoms. Every run is a single point at a structure that r²SCAN relaxed in our DFT code, in a cell that a learned potential had quenched. A defect's structure is a minimum from a search about one site. It needn't be the lowest there, nor its charge the stable one. The cell has one defect for about 100 O, and a uniform background cancels any charge. Its O are matched to the perfect film's by the least movement, which also names any vacant site, and a distance from the defect is from the nearest of that site and its H. r²SCAN and LAK are meta-GGAs, and HSE06 is a screened hybrid. A shift is a core electron's binding energy, as XPS sees it, less its element's mean in the perfect cell. An initial-state shift has no hole, and is that of the depth of r²SCAN's 1s level, for the metals too. A shift with the hole comes from the cost in total energy of taking an electron from one atom's O 1s, In 3d, Ga 2p or Zn 2p shell and out of the cell, while the valence electrons relax, without spin, and the atoms and the other core electrons are held. That cost less the 1s level's depth is set against its mean over eight O, or two atoms of that metal, drawn at random from the perfect cell, and the difference is added to the initial-state shift. A defect's cell is aligned with the perfect one on the levels of the half of the atoms that lie furthest from the defect. The atoms described are any hydroxyl's O, the nearest metal to any H on metal and, where electrons are trapped, the nearby metal or pair of metals whose spheres gain most s electrons in r²SCAN. Beside an H, those must also match the metals that hold the electrons in our DFT code. If that leaves no O or no metal, the most changed one is added, which is that within 4 Å whose 1s level the defect moves most, up or down. In, Ga and Zn count as bonded to O within 2.65, 2.35 and 2.5 Å, and to H within 2.45, 2.2 and 2.25, and H to O within 1.3. An initial-state shift can have the wrong sign beside a defect: in our first 450 or so defects, r²SCAN's hole added 0.4 to 1.0 eV at a hydroxyl, and took 0.3 to 1.0 eV from a metal with trapped electrons, 0.2 ± 0.1 from a hydride's metal and 0.1 ± 0.2 from an O beside a vacancy. Beside a charged defect that was alone, with no free carriers, the shifts would be roughly 0.2 eV higher for each positive charge and lower for each negative one, which can be 100% of them, and that isn't added. The few drawn atoms leave the zero of the shifts with a hole unsure by about 0.04 eV, or 8% of a shift of 0.5 eV. In five defects' cells, a cutoff of 600 eV or four k-points moved r²SCAN's shifts by at most 0.01 eV, or 2% of their mean size. Between gases, such shifts were within about 5% of those of PySCF with all electrons, though each metal had only two or three gases. No larger cell was tried, and no second code has repeated a film. Against hydroxyls' measured O 1s shifts in eight crystalline hydroxides and oxyhydroxides, r²SCAN's were 14% (0.16 eV) off on average, mostly too small, which passes our bar of 25%. LAK's and HSE06's were 12% off. In amorphous InGaZnO₄, ZnGa₂O₄ and ZnAl₂O₄, seven separations of O 1s from a metal's line, less the same in that metal's own oxide, were 92% (0.23 eV) off in r²SCAN, which misses that bar, though the sources themselves scatter by 0.1 to 0.3 eV. The shifts of metal–metal bonds in GaSe and InSe had the right sign and were 33% too small, but are too few for a test. No shift at a vacancy or a hydride was checked."], "members": [{"member": "cell 1, site 151", "r²SCAN": 0.15}, {"member": "cell 2, site 81", "note": "Its form leaves a lasting rearrangement of the film.", "r²SCAN": 0.14}, {"member": "cell 3, site 164", "r²SCAN": 0.2}, {"member": "cell 4, site 76", "r²SCAN": 0.18}, {"member": "cell 5, site 113", "r²SCAN": 0.24}, {"member": "cell 6, site 100", "r²SCAN": 0.07}, {"member": "cell 7, site 101", "r²SCAN": 0.17}]}, {"quantity": "the change from the perfect film in the number of the cell's O other than a hydroxyl's with an initial-state shift of over +0.8 eV at charge +2", "methods_and_checks": ["Plane-wave PAW DFT in VASP 6.6.1, with the potentials In_d, Ga_d_GW, Zn, O and H, at 450 eV, in a periodic amorphous cell of about 72 metal atoms, made self-consistent at the one k-point (¼, ¼, ¼). Each run begins with a rough one in PBEsol, which in a charged cell gives a BRMIX warning, as it starts from neutral atoms. Every run is a single point at a structure that r²SCAN relaxed in our DFT code, in a cell that a learned potential had quenched. A defect's structure is a minimum from a search about one site. It needn't be the lowest there, nor its charge the stable one. The cell has one defect for about 100 O, and a uniform background cancels any charge. Its O are matched to the perfect film's by the least movement, which also names any vacant site, and a distance from the defect is from the nearest of that site and its H. r²SCAN and LAK are meta-GGAs, and HSE06 is a screened hybrid. A shift is a core electron's binding energy, as XPS sees it, less its element's mean in the perfect cell. An initial-state shift has no hole, and is that of the depth of r²SCAN's 1s level, for the metals too. A shift with the hole comes from the cost in total energy of taking an electron from one atom's O 1s, In 3d, Ga 2p or Zn 2p shell and out of the cell, while the valence electrons relax, without spin, and the atoms and the other core electrons are held. That cost less the 1s level's depth is set against its mean over eight O, or two atoms of that metal, drawn at random from the perfect cell, and the difference is added to the initial-state shift. A defect's cell is aligned with the perfect one on the levels of the half of the atoms that lie furthest from the defect. The atoms described are any hydroxyl's O, the nearest metal to any H on metal and, where electrons are trapped, the nearby metal or pair of metals whose spheres gain most s electrons in r²SCAN. Beside an H, those must also match the metals that hold the electrons in our DFT code. If that leaves no O or no metal, the most changed one is added, which is that within 4 Å whose 1s level the defect moves most, up or down. In, Ga and Zn count as bonded to O within 2.65, 2.35 and 2.5 Å, and to H within 2.45, 2.2 and 2.25, and H to O within 1.3. An initial-state shift can have the wrong sign beside a defect: in our first 450 or so defects, r²SCAN's hole added 0.4 to 1.0 eV at a hydroxyl, and took 0.3 to 1.0 eV from a metal with trapped electrons, 0.2 ± 0.1 from a hydride's metal and 0.1 ± 0.2 from an O beside a vacancy. Beside a charged defect that was alone, with no free carriers, the shifts would be roughly 0.2 eV higher for each positive charge and lower for each negative one, which can be 100% of them, and that isn't added. The few drawn atoms leave the zero of the shifts with a hole unsure by about 0.04 eV, or 8% of a shift of 0.5 eV. In five defects' cells, a cutoff of 600 eV or four k-points moved r²SCAN's shifts by at most 0.01 eV, or 2% of their mean size. Between gases, such shifts were within about 5% of those of PySCF with all electrons, though each metal had only two or three gases. No larger cell was tried, and no second code has repeated a film. Against hydroxyls' measured O 1s shifts in eight crystalline hydroxides and oxyhydroxides, r²SCAN's were 14% (0.16 eV) off on average, mostly too small, which passes our bar of 25%. LAK's and HSE06's were 12% off. In amorphous InGaZnO₄, ZnGa₂O₄ and ZnAl₂O₄, seven separations of O 1s from a metal's line, less the same in that metal's own oxide, were 92% (0.23 eV) off in r²SCAN, which misses that bar, though the sources themselves scatter by 0.1 to 0.3 eV. The shifts of metal–metal bonds in GaSe and InSe had the right sign and were 33% too small, but are too few for a test. No shift at a vacancy or a hydride was checked."], "members": [{"member": "cell 1, site 151", "r²SCAN": 0.0}, {"member": "cell 2, site 81", "note": "Its form leaves a lasting rearrangement of the film.", "r²SCAN": 0.0}, {"member": "cell 3, site 164", "r²SCAN": 0.0}, {"member": "cell 4, site 76", "r²SCAN": 1.0}, {"member": "cell 5, site 113", "r²SCAN": 1.0}, {"member": "cell 6, site 100", "r²SCAN": 0.0}, {"member": "cell 7, site 101", "r²SCAN": 1.0}]}, {"quantity": "the O 1s shift of the most changed O within 4 Å at charge 0, with the hole, in eV", "methods_and_checks": ["Plane-wave PAW DFT in VASP 6.6.1, with the potentials In_d, Ga_d_GW, Zn, O and H, at 450 eV, in a periodic amorphous cell of about 72 metal atoms, made self-consistent at the one k-point (¼, ¼, ¼). Each run begins with a rough one in PBEsol, which in a charged cell gives a BRMIX warning, as it starts from neutral atoms. Every run is a single point at a structure that r²SCAN relaxed in our DFT code, in a cell that a learned potential had quenched. A defect's structure is a minimum from a search about one site. It needn't be the lowest there, nor its charge the stable one. The cell has one defect for about 100 O, and a uniform background cancels any charge. Its O are matched to the perfect film's by the least movement, which also names any vacant site, and a distance from the defect is from the nearest of that site and its H. r²SCAN and LAK are meta-GGAs, and HSE06 is a screened hybrid. A shift is a core electron's binding energy, as XPS sees it, less its element's mean in the perfect cell. An initial-state shift has no hole, and is that of the depth of r²SCAN's 1s level, for the metals too. A shift with the hole comes from the cost in total energy of taking an electron from one atom's O 1s, In 3d, Ga 2p or Zn 2p shell and out of the cell, while the valence electrons relax, without spin, and the atoms and the other core electrons are held. That cost less the 1s level's depth is set against its mean over eight O, or two atoms of that metal, drawn at random from the perfect cell, and the difference is added to the initial-state shift. A defect's cell is aligned with the perfect one on the levels of the half of the atoms that lie furthest from the defect. The atoms described are any hydroxyl's O, the nearest metal to any H on metal and, where electrons are trapped, the nearby metal or pair of metals whose spheres gain most s electrons in r²SCAN. Beside an H, those must also match the metals that hold the electrons in our DFT code. If that leaves no O or no metal, the most changed one is added, which is that within 4 Å whose 1s level the defect moves most, up or down. In, Ga and Zn count as bonded to O within 2.65, 2.35 and 2.5 Å, and to H within 2.45, 2.2 and 2.25, and H to O within 1.3. An initial-state shift can have the wrong sign beside a defect: in our first 450 or so defects, r²SCAN's hole added 0.4 to 1.0 eV at a hydroxyl, and took 0.3 to 1.0 eV from a metal with trapped electrons, 0.2 ± 0.1 from a hydride's metal and 0.1 ± 0.2 from an O beside a vacancy. Beside a charged defect that was alone, with no free carriers, the shifts would be roughly 0.2 eV higher for each positive charge and lower for each negative one, which can be 100% of them, and that isn't added. The few drawn atoms leave the zero of the shifts with a hole unsure by about 0.04 eV, or 8% of a shift of 0.5 eV. In five defects' cells, a cutoff of 600 eV or four k-points moved r²SCAN's shifts by at most 0.01 eV, or 2% of their mean size. Between gases, such shifts were within about 5% of those of PySCF with all electrons, though each metal had only two or three gases. No larger cell was tried, and no second code has repeated a film. Against hydroxyls' measured O 1s shifts in eight crystalline hydroxides and oxyhydroxides, r²SCAN's were 14% (0.16 eV) off on average, mostly too small, which passes our bar of 25%. LAK's and HSE06's were 12% off. In amorphous InGaZnO₄, ZnGa₂O₄ and ZnAl₂O₄, seven separations of O 1s from a metal's line, less the same in that metal's own oxide, were 92% (0.23 eV) off in r²SCAN, which misses that bar, though the sources themselves scatter by 0.1 to 0.3 eV. The shifts of metal–metal bonds in GaSe and InSe had the right sign and were 33% too small, but are too few for a test. No shift at a vacancy or a hydride was checked."], "members": [{"member": "cell 1, site 151, O 129 (In3Zn)", "r²SCAN": 0.02, "LAK": 0.02, "HSE06": 0.01}, {"member": "cell 2, site 81, O 92 (In4)", "r²SCAN": 0.26, "LAK": 0.28, "HSE06": 0.28}, {"member": "cell 3, site 164, O 157 (In4)", "note": "Its form relaxes to another structure in HSE06.", "r²SCAN": 0.11, "LAK": 0.13, "HSE06": 0.11}, {"member": "cell 4, site 76, O 99 (In3)", "r²SCAN": -0.82, "LAK": -0.84, "HSE06": -0.86}, {"member": "cell 5, site 113, O 156 (In4)", "r²SCAN": 0.14, "LAK": 0.15, "HSE06": 0.16}, {"member": "cell 6, site 100, O 122 (In4)", "note": "Its form leaves a lasting rearrangement of the film.", "r²SCAN": -0.1, "LAK": -0.1, "HSE06": -0.1}, {"member": "cell 7, site 101, O 123 (In3Zn)", "r²SCAN": -0.3, "LAK": -0.3, "HSE06": -0.3}, {"member": "cell 7, site 101, from a later search, O 123 (In3Zn)", "note": "Its form leaves a lasting rearrangement of the film.", "r²SCAN": -0.3, "LAK": -0.31, "HSE06": -0.31}], "agreement": {"margin": 0.05, "all methods": {"on_each_member's_sign": {"agree": 7, "disagree": 0, "too_close_to_tell": 1}, "on_each_pair's_order": {"agree": 26, "disagree": 0, "too_close_to_tell": 2}}, "LAK against r²SCAN": {"on_each_member's_sign": {"agree": 7, "disagree": 0, "too_close_to_tell": 1}, "on_each_pair's_order": {"agree": 26, "disagree": 0, "too_close_to_tell": 2}, "mean_difference": 0.0025, "mean_absolute_difference_as_percent_of_the_mean_size": 3.9, "mean_absolute_difference_in_changes_between_members_as_percent_of_their_mean_size": 4.1}, "HSE06 against r²SCAN": {"on_each_member's_sign": {"agree": 7, "disagree": 0, "too_close_to_tell": 1}, "on_each_pair's_order": {"agree": 26, "disagree": 0, "too_close_to_tell": 2}, "mean_difference": -0.0025, "mean_absolute_difference_as_percent_of_the_mean_size": 4.9, "mean_absolute_difference_in_changes_between_members_as_percent_of_their_mean_size": 5.4}}}, {"quantity": "the O 1s shift of a hydroxyl's O at charge +2, with the hole, in eV", "methods_and_checks": ["Plane-wave PAW DFT in VASP 6.6.1, with the potentials In_d, Ga_d_GW, Zn, O and H, at 450 eV, in a periodic amorphous cell of about 72 metal atoms, made self-consistent at the one k-point (¼, ¼, ¼). Each run begins with a rough one in PBEsol, which in a charged cell gives a BRMIX warning, as it starts from neutral atoms. Every run is a single point at a structure that r²SCAN relaxed in our DFT code, in a cell that a learned potential had quenched. A defect's structure is a minimum from a search about one site. It needn't be the lowest there, nor its charge the stable one. The cell has one defect for about 100 O, and a uniform background cancels any charge. Its O are matched to the perfect film's by the least movement, which also names any vacant site, and a distance from the defect is from the nearest of that site and its H. r²SCAN and LAK are meta-GGAs, and HSE06 is a screened hybrid. A shift is a core electron's binding energy, as XPS sees it, less its element's mean in the perfect cell. An initial-state shift has no hole, and is that of the depth of r²SCAN's 1s level, for the metals too. A shift with the hole comes from the cost in total energy of taking an electron from one atom's O 1s, In 3d, Ga 2p or Zn 2p shell and out of the cell, while the valence electrons relax, without spin, and the atoms and the other core electrons are held. That cost less the 1s level's depth is set against its mean over eight O, or two atoms of that metal, drawn at random from the perfect cell, and the difference is added to the initial-state shift. A defect's cell is aligned with the perfect one on the levels of the half of the atoms that lie furthest from the defect. The atoms described are any hydroxyl's O, the nearest metal to any H on metal and, where electrons are trapped, the nearby metal or pair of metals whose spheres gain most s electrons in r²SCAN. Beside an H, those must also match the metals that hold the electrons in our DFT code. If that leaves no O or no metal, the most changed one is added, which is that within 4 Å whose 1s level the defect moves most, up or down. In, Ga and Zn count as bonded to O within 2.65, 2.35 and 2.5 Å, and to H within 2.45, 2.2 and 2.25, and H to O within 1.3. An initial-state shift can have the wrong sign beside a defect: in our first 450 or so defects, r²SCAN's hole added 0.4 to 1.0 eV at a hydroxyl, and took 0.3 to 1.0 eV from a metal with trapped electrons, 0.2 ± 0.1 from a hydride's metal and 0.1 ± 0.2 from an O beside a vacancy. Beside a charged defect that was alone, with no free carriers, the shifts would be roughly 0.2 eV higher for each positive charge and lower for each negative one, which can be 100% of them, and that isn't added. The few drawn atoms leave the zero of the shifts with a hole unsure by about 0.04 eV, or 8% of a shift of 0.5 eV. In five defects' cells, a cutoff of 600 eV or four k-points moved r²SCAN's shifts by at most 0.01 eV, or 2% of their mean size. Between gases, such shifts were within about 5% of those of PySCF with all electrons, though each metal had only two or three gases. No larger cell was tried, and no second code has repeated a film. Against hydroxyls' measured O 1s shifts in eight crystalline hydroxides and oxyhydroxides, r²SCAN's were 14% (0.16 eV) off on average, mostly too small, which passes our bar of 25%. LAK's and HSE06's were 12% off. In amorphous InGaZnO₄, ZnGa₂O₄ and ZnAl₂O₄, seven separations of O 1s from a metal's line, less the same in that metal's own oxide, were 92% (0.23 eV) off in r²SCAN, which misses that bar, though the sources themselves scatter by 0.1 to 0.3 eV. The shifts of metal–metal bonds in GaSe and InSe had the right sign and were 33% too small, but are too few for a test. No shift at a vacancy or a hydride was checked."], "members": [{"member": "cell 1, site 151, O 161 (In2Zn)", "r²SCAN": 1.85, "LAK": 1.98, "HSE06": 1.82}, {"member": "cell 2, site 81, O 96 (In3)", "note": "Its form leaves a lasting rearrangement of the film.", "r²SCAN": 1.23, "LAK": 1.39, "HSE06": 1.22}, {"member": "cell 3, site 164, O 78 (In2)", "r²SCAN": 1.71, "LAK": 1.89, "HSE06": 1.74}, {"member": "cell 4, site 76, O 80 (In3)", "r²SCAN": 1.66, "LAK": 1.84, "HSE06": 1.65}, {"member": "cell 5, site 113, O 76 (In2Zn)", "r²SCAN": 1.84, "LAK": 2.02, "HSE06": 1.83}, {"member": "cell 6, site 100, O 168 (In3)", "r²SCAN": 1.24, "LAK": 1.35, "HSE06": 1.24}, {"member": "cell 7, site 101, O 123 (In3)", "r²SCAN": 1.33, "LAK": 1.47, "HSE06": 1.32}], "agreement": {"margin": 0.05, "all methods": {"on_each_member's_sign": {"agree": 7, "disagree": 0}, "on_each_pair's_order": {"agree": 18, "disagree": 0, "too_close_to_tell": 3}}, "LAK against r²SCAN": {"on_each_member's_sign": {"agree": 7, "disagree": 0}, "on_each_pair's_order": {"agree": 18, "disagree": 0, "too_close_to_tell": 3}, "mean_difference": 0.154, "mean_absolute_difference_as_percent_of_the_mean_size": 9.9, "mean_absolute_difference_in_changes_between_members_as_percent_of_their_mean_size": 10.2}, "HSE06 against r²SCAN": {"on_each_member's_sign": {"agree": 7, "disagree": 0}, "on_each_pair's_order": {"agree": 18, "disagree": 0, "too_close_to_tell": 3}, "mean_difference": -0.00571, "mean_absolute_difference_as_percent_of_the_mean_size": 0.9, "mean_absolute_difference_in_changes_between_members_as_percent_of_their_mean_size": 5.8}}}, {"quantity": "the Zn 2p shift of the nearest metal to an H on metal at charge +2, with the hole, in eV", "methods_and_checks": ["Plane-wave PAW DFT in VASP 6.6.1, with the potentials In_d, Ga_d_GW, Zn, O and H, at 450 eV, in a periodic amorphous cell of about 72 metal atoms, made self-consistent at the one k-point (¼, ¼, ¼). Each run begins with a rough one in PBEsol, which in a charged cell gives a BRMIX warning, as it starts from neutral atoms. Every run is a single point at a structure that r²SCAN relaxed in our DFT code, in a cell that a learned potential had quenched. A defect's structure is a minimum from a search about one site. It needn't be the lowest there, nor its charge the stable one. The cell has one defect for about 100 O, and a uniform background cancels any charge. Its O are matched to the perfect film's by the least movement, which also names any vacant site, and a distance from the defect is from the nearest of that site and its H. r²SCAN and LAK are meta-GGAs, and HSE06 is a screened hybrid. A shift is a core electron's binding energy, as XPS sees it, less its element's mean in the perfect cell. An initial-state shift has no hole, and is that of the depth of r²SCAN's 1s level, for the metals too. A shift with the hole comes from the cost in total energy of taking an electron from one atom's O 1s, In 3d, Ga 2p or Zn 2p shell and out of the cell, while the valence electrons relax, without spin, and the atoms and the other core electrons are held. That cost less the 1s level's depth is set against its mean over eight O, or two atoms of that metal, drawn at random from the perfect cell, and the difference is added to the initial-state shift. A defect's cell is aligned with the perfect one on the levels of the half of the atoms that lie furthest from the defect. The atoms described are any hydroxyl's O, the nearest metal to any H on metal and, where electrons are trapped, the nearby metal or pair of metals whose spheres gain most s electrons in r²SCAN. Beside an H, those must also match the metals that hold the electrons in our DFT code. If that leaves no O or no metal, the most changed one is added, which is that within 4 Å whose 1s level the defect moves most, up or down. In, Ga and Zn count as bonded to O within 2.65, 2.35 and 2.5 Å, and to H within 2.45, 2.2 and 2.25, and H to O within 1.3. An initial-state shift can have the wrong sign beside a defect: in our first 450 or so defects, r²SCAN's hole added 0.4 to 1.0 eV at a hydroxyl, and took 0.3 to 1.0 eV from a metal with trapped electrons, 0.2 ± 0.1 from a hydride's metal and 0.1 ± 0.2 from an O beside a vacancy. Beside a charged defect that was alone, with no free carriers, the shifts would be roughly 0.2 eV higher for each positive charge and lower for each negative one, which can be 100% of them, and that isn't added. The few drawn atoms leave the zero of the shifts with a hole unsure by about 0.04 eV, or 8% of a shift of 0.5 eV. In five defects' cells, a cutoff of 600 eV or four k-points moved r²SCAN's shifts by at most 0.01 eV, or 2% of their mean size. Between gases, such shifts were within about 5% of those of PySCF with all electrons, though each metal had only two or three gases. No larger cell was tried, and no second code has repeated a film. Against hydroxyls' measured O 1s shifts in eight crystalline hydroxides and oxyhydroxides, r²SCAN's were 14% (0.16 eV) off on average, mostly too small, which passes our bar of 25%. LAK's and HSE06's were 12% off. In amorphous InGaZnO₄, ZnGa₂O₄ and ZnAl₂O₄, seven separations of O 1s from a metal's line, less the same in that metal's own oxide, were 92% (0.23 eV) off in r²SCAN, which misses that bar, though the sources themselves scatter by 0.1 to 0.3 eV. The shifts of metal–metal bonds in GaSe and InSe had the right sign and were 33% too small, but are too few for a test. No shift at a vacancy or a hydride was checked."], "members": [{"member": "cell 1, site 151, Zn 68 (3 O and 1 H)", "r²SCAN": 0.47, "LAK": 0.47, "HSE06": 0.44}, {"member": "cell 3, site 164, Zn 60 (3 O and 1 H)", "r²SCAN": 0.65, "LAK": 0.65, "HSE06": 0.66}, {"member": "cell 6, site 100, Zn 69 (3 O and 1 H)", "r²SCAN": 0.36, "LAK": 0.37, "HSE06": 0.35}], "agreement": {"margin": 0.05, "all methods": {"on_each_member's_sign": {"agree": 3, "disagree": 0}, "on_each_pair's_order": {"agree": 3, "disagree": 0}}, "LAK against r²SCAN": {"on_each_member's_sign": {"agree": 3, "disagree": 0}, "on_each_pair's_order": {"agree": 3, "disagree": 0}, "mean_difference": 0.00333, "mean_absolute_difference_as_percent_of_the_mean_size": 0.7, "mean_absolute_difference_in_changes_between_members_as_percent_of_their_mean_size": 3.4}, "HSE06 against r²SCAN": {"on_each_member's_sign": {"agree": 3, "disagree": 0}, "on_each_pair's_order": {"agree": 3, "disagree": 0}, "mean_difference": -0.01, "mean_absolute_difference_as_percent_of_the_mean_size": 3.4, "mean_absolute_difference_in_changes_between_members_as_percent_of_their_mean_size": 13.8}}}, {"quantity": "the Zn 2p shift of the nearest metal to an H on metal at charge 0, with the hole, in eV", "methods_and_checks": ["Plane-wave PAW DFT in VASP 6.6.1, with the potentials In_d, Ga_d_GW, Zn, O and H, at 450 eV, in a periodic amorphous cell of about 72 metal atoms, made self-consistent at the one k-point (¼, ¼, ¼). Each run begins with a rough one in PBEsol, which in a charged cell gives a BRMIX warning, as it starts from neutral atoms. Every run is a single point at a structure that r²SCAN relaxed in our DFT code, in a cell that a learned potential had quenched. A defect's structure is a minimum from a search about one site. It needn't be the lowest there, nor its charge the stable one. The cell has one defect for about 100 O, and a uniform background cancels any charge. Its O are matched to the perfect film's by the least movement, which also names any vacant site, and a distance from the defect is from the nearest of that site and its H. r²SCAN and LAK are meta-GGAs, and HSE06 is a screened hybrid. A shift is a core electron's binding energy, as XPS sees it, less its element's mean in the perfect cell. An initial-state shift has no hole, and is that of the depth of r²SCAN's 1s level, for the metals too. A shift with the hole comes from the cost in total energy of taking an electron from one atom's O 1s, In 3d, Ga 2p or Zn 2p shell and out of the cell, while the valence electrons relax, without spin, and the atoms and the other core electrons are held. That cost less the 1s level's depth is set against its mean over eight O, or two atoms of that metal, drawn at random from the perfect cell, and the difference is added to the initial-state shift. A defect's cell is aligned with the perfect one on the levels of the half of the atoms that lie furthest from the defect. The atoms described are any hydroxyl's O, the nearest metal to any H on metal and, where electrons are trapped, the nearby metal or pair of metals whose spheres gain most s electrons in r²SCAN. Beside an H, those must also match the metals that hold the electrons in our DFT code. If that leaves no O or no metal, the most changed one is added, which is that within 4 Å whose 1s level the defect moves most, up or down. In, Ga and Zn count as bonded to O within 2.65, 2.35 and 2.5 Å, and to H within 2.45, 2.2 and 2.25, and H to O within 1.3. An initial-state shift can have the wrong sign beside a defect: in our first 450 or so defects, r²SCAN's hole added 0.4 to 1.0 eV at a hydroxyl, and took 0.3 to 1.0 eV from a metal with trapped electrons, 0.2 ± 0.1 from a hydride's metal and 0.1 ± 0.2 from an O beside a vacancy. Beside a charged defect that was alone, with no free carriers, the shifts would be roughly 0.2 eV higher for each positive charge and lower for each negative one, which can be 100% of them, and that isn't added. The few drawn atoms leave the zero of the shifts with a hole unsure by about 0.04 eV, or 8% of a shift of 0.5 eV. In five defects' cells, a cutoff of 600 eV or four k-points moved r²SCAN's shifts by at most 0.01 eV, or 2% of their mean size. Between gases, such shifts were within about 5% of those of PySCF with all electrons, though each metal had only two or three gases. No larger cell was tried, and no second code has repeated a film. Against hydroxyls' measured O 1s shifts in eight crystalline hydroxides and oxyhydroxides, r²SCAN's were 14% (0.16 eV) off on average, mostly too small, which passes our bar of 25%. LAK's and HSE06's were 12% off. In amorphous InGaZnO₄, ZnGa₂O₄ and ZnAl₂O₄, seven separations of O 1s from a metal's line, less the same in that metal's own oxide, were 92% (0.23 eV) off in r²SCAN, which misses that bar, though the sources themselves scatter by 0.1 to 0.3 eV. The shifts of metal–metal bonds in GaSe and InSe had the right sign and were 33% too small, but are too few for a test. No shift at a vacancy or a hydride was checked."], "members": [{"member": "cell 1, site 151, Zn 68 (3 O and 2 H)", "r²SCAN": 0.35, "LAK": 0.34, "HSE06": 0.31}, {"member": "cell 3, site 164, Zn 60 (4 O and 1 H)", "note": "Its form relaxes to another structure in HSE06.", "r²SCAN": 0.53, "LAK": 0.54, "HSE06": 0.54}, {"member": "cell 6, site 100, Zn 69 (3 O and 1 H)", "note": "Its form leaves a lasting rearrangement of the film.", "r²SCAN": 0.25, "LAK": 0.25, "HSE06": 0.24}], "agreement": {"margin": 0.05, "all methods": {"on_each_member's_sign": {"agree": 3, "disagree": 0}, "on_each_pair's_order": {"agree": 3, "disagree": 0}}, "LAK against r²SCAN": {"on_each_member's_sign": {"agree": 3, "disagree": 0}, "on_each_pair's_order": {"agree": 3, "disagree": 0}, "mean_difference": 0.0, "mean_absolute_difference_as_percent_of_the_mean_size": 1.8, "mean_absolute_difference_in_changes_between_members_as_percent_of_their_mean_size": 7.1}, "HSE06 against r²SCAN": {"on_each_member's_sign": {"agree": 3, "disagree": 0}, "on_each_pair's_order": {"agree": 3, "disagree": 0}, "mean_difference": -0.0133, "mean_absolute_difference_as_percent_of_the_mean_size": 5.3, "mean_absolute_difference_in_changes_between_members_as_percent_of_their_mean_size": 17.9}}}, {"quantity": "the In 3d shift of the nearest metal to an H on metal at charge 0, with the hole, in eV", "methods_and_checks": ["Plane-wave PAW DFT in VASP 6.6.1, with the potentials In_d, Ga_d_GW, Zn, O and H, at 450 eV, in a periodic amorphous cell of about 72 metal atoms, made self-consistent at the one k-point (¼, ¼, ¼). Each run begins with a rough one in PBEsol, which in a charged cell gives a BRMIX warning, as it starts from neutral atoms. Every run is a single point at a structure that r²SCAN relaxed in our DFT code, in a cell that a learned potential had quenched. A defect's structure is a minimum from a search about one site. It needn't be the lowest there, nor its charge the stable one. The cell has one defect for about 100 O, and a uniform background cancels any charge. Its O are matched to the perfect film's by the least movement, which also names any vacant site, and a distance from the defect is from the nearest of that site and its H. r²SCAN and LAK are meta-GGAs, and HSE06 is a screened hybrid. A shift is a core electron's binding energy, as XPS sees it, less its element's mean in the perfect cell. An initial-state shift has no hole, and is that of the depth of r²SCAN's 1s level, for the metals too. A shift with the hole comes from the cost in total energy of taking an electron from one atom's O 1s, In 3d, Ga 2p or Zn 2p shell and out of the cell, while the valence electrons relax, without spin, and the atoms and the other core electrons are held. That cost less the 1s level's depth is set against its mean over eight O, or two atoms of that metal, drawn at random from the perfect cell, and the difference is added to the initial-state shift. A defect's cell is aligned with the perfect one on the levels of the half of the atoms that lie furthest from the defect. The atoms described are any hydroxyl's O, the nearest metal to any H on metal and, where electrons are trapped, the nearby metal or pair of metals whose spheres gain most s electrons in r²SCAN. Beside an H, those must also match the metals that hold the electrons in our DFT code. If that leaves no O or no metal, the most changed one is added, which is that within 4 Å whose 1s level the defect moves most, up or down. In, Ga and Zn count as bonded to O within 2.65, 2.35 and 2.5 Å, and to H within 2.45, 2.2 and 2.25, and H to O within 1.3. An initial-state shift can have the wrong sign beside a defect: in our first 450 or so defects, r²SCAN's hole added 0.4 to 1.0 eV at a hydroxyl, and took 0.3 to 1.0 eV from a metal with trapped electrons, 0.2 ± 0.1 from a hydride's metal and 0.1 ± 0.2 from an O beside a vacancy. Beside a charged defect that was alone, with no free carriers, the shifts would be roughly 0.2 eV higher for each positive charge and lower for each negative one, which can be 100% of them, and that isn't added. The few drawn atoms leave the zero of the shifts with a hole unsure by about 0.04 eV, or 8% of a shift of 0.5 eV. In five defects' cells, a cutoff of 600 eV or four k-points moved r²SCAN's shifts by at most 0.01 eV, or 2% of their mean size. Between gases, such shifts were within about 5% of those of PySCF with all electrons, though each metal had only two or three gases. No larger cell was tried, and no second code has repeated a film. Against hydroxyls' measured O 1s shifts in eight crystalline hydroxides and oxyhydroxides, r²SCAN's were 14% (0.16 eV) off on average, mostly too small, which passes our bar of 25%. LAK's and HSE06's were 12% off. In amorphous InGaZnO₄, ZnGa₂O₄ and ZnAl₂O₄, seven separations of O 1s from a metal's line, less the same in that metal's own oxide, were 92% (0.23 eV) off in r²SCAN, which misses that bar, though the sources themselves scatter by 0.1 to 0.3 eV. The shifts of metal–metal bonds in GaSe and InSe had the right sign and were 33% too small, but are too few for a test. No shift at a vacancy or a hydride was checked."], "members": [{"member": "cell 2, site 81, In 30 (4 O and 2 H)", "r²SCAN": 0.27, "LAK": 0.27, "HSE06": 0.29}, {"member": "cell 2, site 81, In 57 (4 O and 1 H)", "r²SCAN": 0.0, "LAK": -0.02, "HSE06": 0.01}, {"member": "cell 3, site 164, In 45 (5 O and 1 H)", "note": "Its form relaxes to another structure in HSE06.", "r²SCAN": -0.05, "LAK": -0.05, "HSE06": -0.07}, {"member": "cell 4, site 76, In 35 (5 O and 1 H)", "r²SCAN": 0.07, "LAK": 0.08, "HSE06": 0.07}, {"member": "cell 4, site 76, In 8 (4 O and 1 H)", "r²SCAN": 0.14, "LAK": 0.13, "HSE06": 0.14}, {"member": "cell 5, site 113, In 13 (4 O and 1 H)", "r²SCAN": 0.1, "LAK": 0.08, "HSE06": 0.11}, {"member": "cell 5, site 113, In 50 (4 O and 1 H)", "r²SCAN": 0.42, "LAK": 0.42, "HSE06": 0.46}, {"member": "cell 6, site 100, In 9 (4 O and 1 H)", "note": "Its form leaves a lasting rearrangement of the film.", "r²SCAN": 0.12, "LAK": 0.12, "HSE06": 0.12}, {"member": "cell 7, site 101, In 21 (4 O and 1 H)", "r²SCAN": 0.39, "LAK": 0.39, "HSE06": 0.4}, {"member": "cell 7, site 101, In 32 (3 O and 2 H)", "r²SCAN": 0.1, "LAK": 0.05, "HSE06": 0.11}, {"member": "cell 7, site 101, from a later search, In 21 (5 O and 1 H)", "note": "Its form leaves a lasting rearrangement of the film.", "r²SCAN": 0.19, "LAK": 0.19, "HSE06": 0.18}, {"member": "cell 7, site 101, from a later search, In 32 (3 O and 2 H)", "note": "Its form leaves a lasting rearrangement of the film.", "r²SCAN": -0.03, "LAK": -0.09, "HSE06": -0.03}], "agreement": {"margin": 0.05, "all methods": {"on_each_member's_sign": {"agree": 8, "disagree": 0, "too_close_to_tell": 4}, "on_each_pair's_order": {"agree": 51, "disagree": 0, "too_close_to_tell": 15}}, "LAK against r²SCAN": {"on_each_member's_sign": {"agree": 8, "disagree": 0, "too_close_to_tell": 4}, "on_each_pair's_order": {"agree": 51, "disagree": 0, "too_close_to_tell": 15}, "mean_difference": -0.0125, "mean_absolute_difference_as_percent_of_the_mean_size": 9.0, "mean_absolute_difference_in_changes_between_members_as_percent_of_their_mean_size": 12.9}, "HSE06 against r²SCAN": {"on_each_member's_sign": {"agree": 9, "disagree": 0, "too_close_to_tell": 3}, "on_each_pair's_order": {"agree": 52, "disagree": 0, "too_close_to_tell": 14}, "mean_difference": 0.00583, "mean_absolute_difference_as_percent_of_the_mean_size": 6.9, "mean_absolute_difference_in_changes_between_members_as_percent_of_their_mean_size": 9.4}}}, {"quantity": "the In 3d shift of the nearest metal to an H on metal at charge +2, with the hole, in eV", "methods_and_checks": ["Plane-wave PAW DFT in VASP 6.6.1, with the potentials In_d, Ga_d_GW, Zn, O and H, at 450 eV, in a periodic amorphous cell of about 72 metal atoms, made self-consistent at the one k-point (¼, ¼, ¼). Each run begins with a rough one in PBEsol, which in a charged cell gives a BRMIX warning, as it starts from neutral atoms. Every run is a single point at a structure that r²SCAN relaxed in our DFT code, in a cell that a learned potential had quenched. A defect's structure is a minimum from a search about one site. It needn't be the lowest there, nor its charge the stable one. The cell has one defect for about 100 O, and a uniform background cancels any charge. Its O are matched to the perfect film's by the least movement, which also names any vacant site, and a distance from the defect is from the nearest of that site and its H. r²SCAN and LAK are meta-GGAs, and HSE06 is a screened hybrid. A shift is a core electron's binding energy, as XPS sees it, less its element's mean in the perfect cell. An initial-state shift has no hole, and is that of the depth of r²SCAN's 1s level, for the metals too. A shift with the hole comes from the cost in total energy of taking an electron from one atom's O 1s, In 3d, Ga 2p or Zn 2p shell and out of the cell, while the valence electrons relax, without spin, and the atoms and the other core electrons are held. That cost less the 1s level's depth is set against its mean over eight O, or two atoms of that metal, drawn at random from the perfect cell, and the difference is added to the initial-state shift. A defect's cell is aligned with the perfect one on the levels of the half of the atoms that lie furthest from the defect. The atoms described are any hydroxyl's O, the nearest metal to any H on metal and, where electrons are trapped, the nearby metal or pair of metals whose spheres gain most s electrons in r²SCAN. Beside an H, those must also match the metals that hold the electrons in our DFT code. If that leaves no O or no metal, the most changed one is added, which is that within 4 Å whose 1s level the defect moves most, up or down. In, Ga and Zn count as bonded to O within 2.65, 2.35 and 2.5 Å, and to H within 2.45, 2.2 and 2.25, and H to O within 1.3. An initial-state shift can have the wrong sign beside a defect: in our first 450 or so defects, r²SCAN's hole added 0.4 to 1.0 eV at a hydroxyl, and took 0.3 to 1.0 eV from a metal with trapped electrons, 0.2 ± 0.1 from a hydride's metal and 0.1 ± 0.2 from an O beside a vacancy. Beside a charged defect that was alone, with no free carriers, the shifts would be roughly 0.2 eV higher for each positive charge and lower for each negative one, which can be 100% of them, and that isn't added. The few drawn atoms leave the zero of the shifts with a hole unsure by about 0.04 eV, or 8% of a shift of 0.5 eV. In five defects' cells, a cutoff of 600 eV or four k-points moved r²SCAN's shifts by at most 0.01 eV, or 2% of their mean size. Between gases, such shifts were within about 5% of those of PySCF with all electrons, though each metal had only two or three gases. No larger cell was tried, and no second code has repeated a film. Against hydroxyls' measured O 1s shifts in eight crystalline hydroxides and oxyhydroxides, r²SCAN's were 14% (0.16 eV) off on average, mostly too small, which passes our bar of 25%. LAK's and HSE06's were 12% off. In amorphous InGaZnO₄, ZnGa₂O₄ and ZnAl₂O₄, seven separations of O 1s from a metal's line, less the same in that metal's own oxide, were 92% (0.23 eV) off in r²SCAN, which misses that bar, though the sources themselves scatter by 0.1 to 0.3 eV. The shifts of metal–metal bonds in GaSe and InSe had the right sign and were 33% too small, but are too few for a test. No shift at a vacancy or a hydride was checked."], "members": [{"member": "cell 2, site 81, In 57 (4 O and 1 H)", "note": "Its form leaves a lasting rearrangement of the film.", "r²SCAN": 0.13, "LAK": 0.1, "HSE06": 0.15}, {"member": "cell 4, site 76, In 8 (4 O and 1 H)", "r²SCAN": 0.34, "LAK": 0.33, "HSE06": 0.35}, {"member": "cell 5, site 113, In 50 (4 O and 1 H)", "r²SCAN": 0.52, "LAK": 0.51, "HSE06": 0.56}, {"member": "cell 7, site 101, In 22 (4 O and 1 H)", "r²SCAN": 0.62, "LAK": 0.63, "HSE06": 0.64}], "agreement": {"margin": 0.05, "all methods": {"on_each_member's_sign": {"agree": 4, "disagree": 0}, "on_each_pair's_order": {"agree": 6, "disagree": 0}}, "LAK against r²SCAN": {"on_each_member's_sign": {"agree": 4, "disagree": 0}, "on_each_pair's_order": {"agree": 6, "disagree": 0}, "mean_difference": -0.01, "mean_absolute_difference_as_percent_of_the_mean_size": 3.7, "mean_absolute_difference_in_changes_between_members_as_percent_of_their_mean_size": 7.3}, "HSE06 against r²SCAN": {"on_each_member's_sign": {"agree": 4, "disagree": 0}, "on_each_pair's_order": {"agree": 6, "disagree": 0}, "mean_difference": 0.0225, "mean_absolute_difference_as_percent_of_the_mean_size": 5.6, "mean_absolute_difference_in_changes_between_members_as_percent_of_their_mean_size": 5.5}}}]}